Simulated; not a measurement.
{"formula": "YGa4", "space_group": "Imma", "property": "electric field gradients and quadrupole couplings", "method": {"name": "r²SCAN", "program": "dft", "known_error": "In our tests on 74 crystals, 83 quadrupole couplings of various elements lay typically 10% from the measured ones, and within 25% four times in five, though small ones can be far off."}, "notes": ["The gradients are for atoms at rest. Vzz is the tensor's principal value of largest size. A coupling is the size of eQVzz/h, for the isotope's tabulated quadrupole moment Q (Stone, IAEA, INDC(NDS)-0833, 2021). A site's number counts its element's sites in the structure's order."], "caution": "Some of these results are doubtful; see the notes after them.", "structure": {"cell": {"a": 4.439, "b": 6.281, "c": 13.428}, "sites": [["Y", "4e", 0, 0.25, 0.3851], ["Ga", "4a", 0, 0, 0], ["Ga", "4e", 0, 0.25, 0.6073], ["Ga", "8h", 0, 0.0423, 0.8016]], "relaxed_in": "r²SCAN", "starting_structure": "a calculated one from the Alexandria database"}, "values": {"sites": {"Y": {"Vzz_1e21_V_per_m2": 1.05, "asymmetry": 0.03}, "Ga1": {"Vzz_1e21_V_per_m2": 5.87, "asymmetry": 0.89, "Vzz_axis": "at 52° to its shortest bond (to Ga)", "isotope": "69Ga", "quadrupole_coupling_size_MHz": 24.3, "highest_NQR_line_MHz": 13.6}, "Ga2": {"Vzz_1e21_V_per_m2": 3.78, "asymmetry": 0.38, "Vzz_axis": "along a", "isotope": "69Ga", "quadrupole_coupling_size_MHz": 15.6, "highest_NQR_line_MHz": 7.99}, "Ga3": {"Vzz_1e21_V_per_m2": -2.72, "asymmetry": 0.55, "Vzz_axis": "at 13° to its shortest bond (to Ga)", "isotope": "69Ga", "quadrupole_coupling_size_MHz": 11.3, "highest_NQR_line_MHz": 5.9}}}, "ground_state": {"method": "r²SCAN", "program": "dft", "energy_above_hull_meV_per_atom": 41, "magnetic_order": "none"}, "notes_on_the_results": {"notes": ["By Löwdin's projections, Ga1's p orbital along the axis of Vzz holds 0.56 electrons, and the two across it 0.71 each on average; Ga2's p orbital along the axis of Vzz holds 0.57 electrons, and the two across it 0.67 each on average; Ga3's p orbital along the axis of Vzz holds 0.75 electrons, and the two across it 0.69 each on average. These counts move charge from anions to cations, so they compare only between sites with like neighbours, and to about 0.03 electron. In our tests an imbalance of under 0.2 electron followed the gradient poorly.", "At Y, a coarser mesh of k-points may change the gradient by up to a quarter, or by 0.04 × 10²¹ V/m² where it is small.", "Where the asymmetry is near 1, Vzz's sign and axis say little.", "The remaining notes are on the crystal's structure and ground state.", "Another structure of this formula, one built by analogy with a form of CaYGa₃, in space group P2_1/m, lies 39 meV per atom below the crystal."]}, "run_times": {"this_property": ["r²SCAN single point with electric field gradients, 2 runs (10 atoms): 15 s (1,080 k-points) and 25 s (2,560 k-points) on 16 vCPUs (AMD EPYC).", "r²SCAN single point (10 atoms, 480 k-points): 40 s on 4 vCPUs (AMD EPYC).", "Together these used 13 vCPU-minutes."]}}